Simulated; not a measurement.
{"formula": "LiSr2PuO6", "space_group": "P2_1/c", "property": "altermagnetism and spin splitting", "method": {"name": "r²SCAN+U (U = 1 eV on Pu)", "program": "dft", "known_error": "Its classing of a given order agreed with a second analysis for all 137 antiferromagnets in our tests, and r²SCAN overstated the largest splitting by 40% in the one metal that we set against photoemission (Yang et al., arXiv:2405.12575)."}, "notes": ["These values belong to the calculated collinear order, which may well not be the real one, and another order would have others.", "The remaining notes are on the crystal's structure and ground state.", "The moments on plutonium are the spins alone, without the orbital moment, which opposes the spin and is usually as large or larger. The real moments on plutonium, and their order, may be quite different, or they may vanish.", "With spin–orbit coupling a gap in r²SCAN+U is usually too narrow, so it needn't be nearer the real one than the gap without.", "r²SCAN+U can choose the wrong magnetic order, or give one to a crystal that really has none."], "caution": "Some of these results are doubtful; see the notes after them.", "structure": {"cell": {"a": 5.769, "b": 5.802, "c": 9.916, "beta": 125.41}, "sites": [["Li", "2a", 0, 0, 0], ["Sr", "4e", 0.2416, 0.0374, 0.7481], ["Pu", "2d", 0.5, 0, 0.5], ["O", "4e", 0.188, 0.2017, 0.464], ["O", "4e", 0.2605, 0.7238, 0.46], ["O", "4e", 0.3326, 0.0185, 0.2595]], "relaxed_in": "r²SCAN+U (U = 1 eV on Pu)", "starting_structure": "a calculated one from the Alexandria database"}, "values": {"is_altermagnet": true, "largest_spin_moment_within_a_sphere_μB": 1.23, "wave_type": "d", "mean_splitting_in_the_top_1_eV_of_filled_states_eV": 0.017, "mean_splitting_in_the_bottom_1_eV_of_empty_states_eV": 0.003, "largest_splitting_in_those_filled_states_eV": 0.092, "is_clearly_below_other_sorts_of_order": false, "best_other_order_less_best_altermagnet_meV_per_magnetic_atom": 0.0}, "ground_state": {"method": "r²SCAN+U", "program": "dft", "energy_above_hull_meV_per_atom": 0, "magnetic_order": "antiferromagnetic", "kind_of_order_is_decided_in_this_method": false}, "notes_on_the_results": {"notes": ["In the calculated order, spins are opposed in 4/5 of the Pu–Pu pairs at 5.75 Å and in none at 5.80 Å. The real crystal's pattern can be another.", "It is an altermagnet, of d-wave type. No translation or inversion takes one spin's atoms to the other's, but a twofold screw rotation does. So the two spins' bands are split, with a sign that changes across two surfaces through Γ. Of the orders that were searched, the best that isn't an altermagnet lies within 0.5 meV per Pu of it, which is too close to rank. That compares the best order of each sort on the structure and k-points of the search's rougher runs, and so leaves out what each gains by relaxing. The two oppose about the same shares of the near pairs of spins, so a list of orders by those shares may show them as one. An order that alternates from cell to cell is no altermagnet. For each of the 7 distinct ways to double the cell, the one that is most like this order was also run, with no atom moved from this order's own relaxed structure. The lowest of those, which alternates across the (011) planes, lies within 0.5 meV per Pu of it, which is too close to rank. The energy that is given for the best other order counts the lowest of the doubled cells too.", "The splittings leave out spin–orbit coupling, and are between each band and the same band of the other spin at its k-point. A mean splitting is over a mesh of 251 k-points that is skewed to keep off the planes where symmetry allows no splitting. The largest splitting found in the top 1 eV of the filled states is 0.092 eV, between −0.34 and −0.25 eV from the valence top, at a point near k = (0.4, 0.2, −0.4). Bands are paired in order of energy, which understates a splitting where they cross. Here k is in the reciprocal axes of the conventional cell.", "The remaining notes are on the crystal's structure and ground state.", "The magnetic order is undecided, since the lowest states are too close to rank with confidence.", "The gap depends on the order: in r²SCAN+U and on the same k-points, another state, with a net moment of 1.0 μB per formula unit, has a gap that is 0.12 eV narrower."]}, "run_times": {"this_property": ["r²SCAN+U single point with band energies (20 atoms, 150 k-points, bands at 125 k-points, spin-polarised): 2.2 min on 16 vCPUs (Intel Xeon).", "r²SCAN+U single point, 8 runs (spin-polarised): from 30 s to 2.3 min (both of those: 40 atoms, 32 k-points) on 16 vCPUs, summing to 10 min.", "Together these used 3.3 vCPU-hours."]}}